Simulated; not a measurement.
{"formula": "Mg2HfFe9", "space_group": "R-3m", "property": "magnetocrystalline anisotropy and orbital moments", "method": {"name": "r²SCAN with spin–orbit coupling, in the projected form, by second variation, summed by tetrahedra, without the spins' canting", "program": "dft", "known_error": "On 20 ferromagnetic metals in our tests, given their measured structures and orders, it had the measured easy direction for 16 and the anisotropy constant within a factor of two for 10, but another order can reverse its sign. r²SCAN has no unique form for spins that can tilt. On 60 random magnets with small cells, in the DFT code but with smearing, older PAW data and coarser k-meshes, the spin–orbit part in its multicollinear form, which we trust less, differed from the projected form's by a median of 21%, and had the other sign for 6."}, "notes": ["With so heavy an element, second variation can be a third off a self-consistent result.", "The anisotropy is for 0 K, and includes the dipolar energy. We haven't tested the orbital moments against measurements.", "An element's sites are numbered as they come in the structure.", "The remaining notes are on the crystal's structure and ground state.", "r²SCAN puts the magnetic metals Cr, Fe and Co too low in energy beside many of their compounds, so one that has been made can seem unstable, most of all where that element is among its competing phases.", "r²SCAN can give a metal moments that are too large, or that the real one lacks, and can choose the wrong order."], "structure": {"cell": {"a": 4.93, "c": 23.925}, "sites": [["Mg", "6c", 0, 0, 0.1434], ["Hf", "3a", 0, 0, 0], ["Fe", "3b", 0, 0, 0.5], ["Fe", "6c", 0, 0, 0.3331], ["Fe", "18h", 0.1669, 0.8331, 0.25]], "relaxed_in": "r²SCAN", "starting_structure": "a calculated one from the Alexandria database"}, "values": {"anisotropy_constant_MJ_per_m3": -1.83, "anisotropy_energy_meV_per_magnetic_atom": -0.21, "easy_plane_at_right_angles_to": "c", "direction_is_clear_of_the_k_point_error": true, "field_that_turns_it_out_of_the_plane_T": 3.1, "spin_magnetisation_T": 1.48, "orbital_moments_μB": {"spins along c": {"Hf": -0.042, "Fe1": 0.051, "Fe2": 0.045, "Fe3": 0.047}, "spins along a": {"Hf": -0.045, "Fe1": 0.049, "Fe2": 0.043, "Fe3": 0.05}}}, "ground_state": {"method": "r²SCAN", "program": "dft", "energy_above_hull_meV_per_atom": 143, "magnetic_order": "ferromagnetic"}, "notes_on_the_results": {"notes": ["Spin–orbit coupling is added to the collinear state by second variation. In r²SCAN the spin moments within atomic spheres are Mg −0.17, Hf −0.49, Fe1 2.50, Fe2 2.67, Fe3 2.66 μB. The magnetic atoms are taken to be those of Fe1, Fe2 and Fe3.", "The spins lie in the plane at right angles to c. Along c they cost 0.213 meV per magnetic atom more, so K = −1.83 MJ/m³, to within about 0.02 from the k-points and how they are summed.", "In meV per magnetic atom, the energy along a less that along c is made of −0.236 from spin–orbit coupling in second variation with smearing, +0.005 from removing the smearing and +0.018 from the dipolar fields between the atoms (without a sample's shape). Half the change in each element's spin–orbit energy is Mg +0.000, Hf −0.042, Fe −0.194. That splits what two elements cause together equally between them, and would add up to the first part if second order were exact.", "Orbital moments are means over a site's atoms, projected on orthogonalised (Löwdin) atomic orbitals, in second variation, and positive where parallel to the atom's spin.", "As a magnet it has no easy axis, and so no magnetic hardness.", "The dipolar part is summed over the spin density of the run without spin–orbit coupling. It leaves out each atom's field on itself, taking an atom to be all the points that lie nearest to it. With touching spheres as the atoms, it would be +0.019 meV per magnetic atom, in place of +0.018.", "In its projected form, r²SCAN sees the spin density only along the direction that is being tested, so a tilt of the spins away from that direction has no exchange field. Symmetry lets the spins cant when they lie along some of these directions. The projected form leaves out the energy of that canting, which can exceed the whole anisotropy, and reverse its sign.", "The finest k-mesh has 2,048 points. The directions' energies are summed on it by tetrahedra, which have no smearing but converge more slowly with the k-mesh. The density, the spin and orbital moments and the elements' shares have a Gaussian smearing of 0.1 eV. The PAW data and the cutoff, of 561 eV, are the defaults of the DFT code."]}, "run_times": {"this_property": ["r²SCAN single point (12 atoms, 256 k-points, spin-polarised): 35 s on 4 vCPUs (Intel Xeon).", "NumPy and SciPy, dipolar sum over the spin density: 8 s on 4 vCPUs (Intel Xeon).", "r²SCAN single point with force-theorem magnetic anisotropy, continued from the converged state (12 atoms, 256 k-points, 2,048-point k-mesh for the non-self-consistent bands, spin-polarised): 6.5 min on 4 vCPUs (Intel Xeon).", "Together these used 29 vCPU-minutes."]}}